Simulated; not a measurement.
{"property": "segregation of a dopant, solute or vacancy to a planar fault", "host": "Al", "host_structure": "fcc", "fault": "intrinsic stacking fault on (1 1 1)", "guest": "Ta on a site of Al", "series": ["Guests on sites of Al at the intrinsic stacking fault on (1 1 1) in fcc Al"], "definition": "A segregation energy is that of the cell with the guest at a site, less that with it at the reference, 12.7 Å from the fault's middle. A negative one means that the fault binds the guest.", "method": "r²SCAN in VASP 6.6.1, with plane waves and PAW, in a fixed periodic cell of 132 sites, in which the faults lie 25 Å apart and the guest 9.8 Å from its images. The learned potential PET-MAD, which knows no charge, relaxed 15 starts, with the guest or its neighbours pushed off each site. r²SCAN relaxed every atom, from each ideal site, with no shake to break a start's symmetry. It took the PAW files Al and Ta_sv_GW, and our own optimiser moved the atoms. Any Bader charges are critic2's, on VASP's grid, and any moments are within the PAW spheres. The plane waves had a cutoff of 360 eV, with Gaussian smearing of 0.2 eV, and energies are taken to zero width. It was relaxed on 4×4×1 k-points, and its energy is on 10×10×3. Each final structure was run with and without spin, on the coarser mesh, and the lower state kept. PBEsol and RPBE repeated the main sites as single points on r²SCAN's structures, at 360 and 360 eV. The structures were scaled by 1.007 for PBEsol and 1.018 for RPBE, which brings the pure host to that functional's own volume. There is no spin–orbit coupling, and no vibration or temperature. Neighbours are listed out to 3.44 Å, or to 1.22 times the nearest one's distance if that is more. The clean fault's and the perfect crystal's values are from smaller cells, with their own meshes and cutoffs.", "known_errors": "No segregation energy has been checked directly. The changes that they imply in an intrinsic fault's energy missed their check against four measured alloys of Cu and Ag, with 5 to 10% of solute: all fell, as measured, but the median error was 75% (8 mJ/m²), and the three of Cu fell too far. Wider or longer cells, or denser k-meshes, moved the energies of ten substitutional solutes in nonmagnetic elemental metals by 0.005 eV (5%) on average, and at most by 0.02. Larger cells weren't tried in compounds. A search with three times the starts and no symmetry changed one of 13 cases drawn at random, none of them an interstitial, by over 0.01 eV. That was Ni in TiN, by 0.06, which can leave its site in several directions. A metal's expansion is an estimate, corrected by the finer mesh's stress and a guessed stiffness, and can differ by 0.05 Å from its relaxed structure's. Any checks and tests that are quoted were made in another program, our DFT code, on like cells. On six nonmagnetic solutes in metals, the two programs' segregation energies differed on average by 0.005 eV (6%) in r²SCAN, and 0.006 (9%) in PBEsol and RPBE.", "doubts": ["Some of these results are doubtful; see the notes after them."], "segregation_energy_on_the_site_nearest_the_fault's_middle_eV": {"r2SCAN": -0.114, "PBEsol": -0.06, "RPBE": -0.056}, "agreement": "The methods agree on the sign. They span 0.058, or 76% of their mean size.", "sites": [{"height_ang": -1.17, "segregation_energy_eV": {"r2SCAN": -0.114, "PBEsol": -0.06, "RPBE": -0.056}, "r2SCAN": {"without_the_guest": {"stacking": "hexagonal", "neighbours_ang": "6 Al at 2.821, 3 Al at 2.832, 3 Al at 2.846"}, "neighbours_ang": "3 Al at 2.799, 6 Al at 2.822, 3 Al at 2.847", "move_off_the_site_ang": 0.08, "bader_charge_e": -0.8, "segregation_on_the_coarser_mesh_eV": -0.119}}, {"height_ang": -3.48, "segregation_energy_eV": {"r2SCAN": -0.029, "PBEsol": 0.031, "RPBE": 0.035}, "r2SCAN": {"without_the_guest": {"stacking": "cubic", "neighbours_ang": "3 Al at 2.816, 6 Al at 2.821, 3 Al at 2.832"}, "neighbours_ang": "3 Al at 2.791, 6 Al at 2.822, 3 Al at 2.843", "move_off_the_site_ang": 0.08, "bader_charge_e": -0.9, "segregation_on_the_coarser_mesh_eV": -0.019}}, {"height_ang": -5.78, "segregation_energy_eV": {"r2SCAN": -0.009}, "r2SCAN": {"without_the_guest": {"stacking": "cubic", "neighbours_ang": "3 Al at 2.816, 9 Al at 2.821"}, "neighbours_ang": "3 Al at 2.797, 6 Al at 2.812, 3 Al at 2.817", "move_off_the_site_ang": 0.02, "bader_charge_e": -0.9, "segregation_on_the_coarser_mesh_eV": 0.013}}, {"height_ang": -10.39, "segregation_energy_eV": {"r2SCAN": -0.066}, "r2SCAN": {"without_the_guest": {"stacking": "cubic", "neighbours_ang": "12 Al at 2.822"}, "neighbours_ang": "6 Al at 2.809, 6 Al at 2.812", "move_off_the_site_ang": 0.0, "bader_charge_e": -0.9, "segregation_on_the_coarser_mesh_eV": -0.059}}, {"height_ang": -12.69, "role": "the reference", "stands_at_eV": 0.0, "r2SCAN": {"without_the_guest": {"stacking": "cubic", "neighbours_ang": "12 Al at 2.822"}, "neighbours_ang": "12 Al at 2.812", "move_off_the_site_ang": 0.0, "bader_charge_e": -0.9}}], "change_in_the_fault's_energy_for_each_percent_of_those_sites_mJ_per_m2": {"about": "It's an estimate for dilute guests spread at random, with no segregation. One part sums the energies on the 6 atomic planes of Al nearest the fault, and is uncertain by about 9.2, from the reference alone. The other is from the clean fault's energies in our DFT code under biaxial strains of ±2%, as each per cent changes the lattice by +0.028%, taken as alike along all axes.", "r2SCAN": -7.0, "its_parts": {"from_the_sites": -7.0, "from_the_lattice": 0.0}}, "relaxation_volume_at_the_reference_from_the_cell's_pressure_r2SCAN_ang3": 1.3, "clean_fault_r2SCAN": {"energy_mJ_per_m2": 161, "expansion_along_the_normal_ang": 0.05, "volume_for_each_site_ang3": 15.9}, "perfect_crystal_r2SCAN": {"space_group": "Fm-3m (225)", "unstrained_cell_to_which_the_indices_refer": {"a_ang": 3.989, "b_ang": 3.989, "c_ang": 3.989, "alpha": 90.0, "beta": 90.0, "gamma": 90.0}, "bulk_modulus_at_fixed_shape_and_sites_GPa": 93}, "structures_r2SCAN": {"about": "The atoms are those nearest the guest, in Å from it, with z along the fault's normal.", "cell_ang": [[8.462, -4.885, 0.0], [0.0, 9.771, 0.0], [0.0, 0.0, 25.387]], "at_a_height_of_-1.17_ang": ["Ta 0.000 0.000 0.000", "Al 1.426 0.823 2.263", "Al 0.000 -1.647 2.263", "Al -1.426 0.823 2.263", "Al 1.397 2.451 -0.072", "Al 2.821 -0.016 -0.072", "Al -1.424 -2.436 -0.072", "Al 1.424 -2.436 -0.072", "Al -2.821 -0.016 -0.072", "Al -1.397 2.451 -0.072", "Al 1.400 0.808 -2.343", "Al 0.000 -1.617 -2.343", "Al -1.400 0.808 -2.343", "Al -2.869 -1.657 2.269", "Al 2.869 -1.657 2.269", "Al 0.000 3.313 2.269", "Al -2.865 -1.654 -2.401", "Al 2.865 -1.654 -2.401", "Al 0.000 3.308 -2.401", "Al 0.000 0.000 4.590", "Al 2.805 3.254 2.246", "Al 4.221 0.802 2.246", "Al -1.416 -4.057 2.246", "Al 1.416 -4.057 2.246", "Al -4.221 0.802 2.246", "Al -2.805 3.254 2.246", "Al -4.230 -2.442 -0.084", "Al 0.000 4.885 -0.084", "Al 4.230 -2.442 -0.084", "Al 2.794 3.249 -2.393"], "at_the_reference": ["Ta 0.000 0.000 0.000", "Al 1.407 0.812 -2.294", "Al -1.407 -0.812 2.294", "Al 1.407 -0.812 2.294", "Al 0.000 -1.625 -2.294", "Al 0.000 1.625 2.294", "Al -1.407 0.812 -2.294", "Al 1.406 2.436 0.000", "Al 2.813 0.000 0.000", "Al -1.406 -2.436 0.000", "Al 1.406 -2.436 0.000", "Al -2.813 0.000 0.000", "Al -1.406 2.436 0.000", "Al 2.859 1.651 2.319", "Al -2.859 -1.651 -2.319", "Al 0.000 -3.301 2.319", "Al 2.859 -1.651 -2.319", "Al -2.859 1.651 2.319", "Al 0.000 3.301 -2.319", "Al -4.211 -0.797 2.311", "Al 2.796 3.248 -2.311", "Al -2.796 -3.248 2.311", "Al 4.211 0.797 -2.311", "Al -1.415 -4.045 -2.311", "Al 2.796 -3.248 2.311", "Al 1.415 -4.045 -2.311", "Al 4.211 -0.797 2.311", "Al -4.211 0.797 -2.311", "Al -1.415 4.045 2.311", "Al -2.796 3.248 -2.311"]}, "notes_on_the_results": {"doubts": ["The two farthest sites differ by 0.066 eV, or 58% of the largest energy near the fault, so the reference is that uncertain."]}, "run_times": ["r²SCAN relaxation of the perfect crystal, in VASP (1 atoms): 258 s on 16 vCPUs (AMD EPYC).", "r²SCAN relaxation of a fault, with single points of it and of the perfect crystal, in VASP (11 atoms): 968 s on 32 vCPUs (AMD EPYC).", "a search of a guest's sites and forms on the learned potential PET-MAD (132 atoms): 60 s on 16 vCPUs (AMD EPYC).", "r²SCAN runs of the wide cell without a guest, in VASP, 2 runs (132 atoms): 2,794 to 4,060 s each on 32 vCPUs (AMD EPYC).", "r²SCAN relaxation and single point of a guest at one site, in VASP, 5 runs (132 atoms): 4,013 to 6,878 s each on 32 vCPUs (AMD EPYC, Intel Xeon).", "PBEsol search for the perfect crystal's volume, in VASP (1 atoms): 50 s on 16 vCPUs (AMD EPYC).", "PBEsol single points on r²SCAN's structures, in VASP, 3 runs (132 atoms): 1,989 to 4,020 s each on 32 vCPUs (AMD EPYC).", "RPBE search for the perfect crystal's volume, in VASP (1 atoms): 55 s on 16 vCPUs (AMD EPYC).", "RPBE single points on r²SCAN's structures, in VASP, 3 runs (132 atoms): 1,749 to 2,744 s each on 32 vCPUs (AMD EPYC, Intel Xeon)."]}